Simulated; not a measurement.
{"formula": "SiSe2", "space_group": "P2_1/c", "property": "point defect", "of": {"defect": "Se vacancy", "site": ["Se", "4e", 0.4929, 0.1918, 0.7288]}, "method": {"name": "DD-RSH-CAM supercell at one k-point, with the atoms held where r²SCAN+rVV10 left them after a search in PBEsol, and corrected for its size", "program": "VASP 6.6.1, with our DFT code for the band gap and the permittivities, and pydefect 0.10.1 for the correction", "known_error": "Seven anion vacancies' levels were 0.2 eV from measured ones on average."}, "notes": ["Charges from +2 to −2 were calculated, in a supercell of 72 atoms whose images lie 9.6 Å apart. There, at one mean-value k-point, away from Γ, VASP relaxed 15 defect structures with PBEsol, and then, with r²SCAN+rVV10, the best at each charge that the defect held. A relaxation stops, often at its first step in the second functional, once it is predicted to gain under 4 meV more in the first or 8 meV in the second, and that gain is counted. One that runs out of steps may have up to 50 meV left. The size correction (after Kumagai and Oba) uses a static permittivity of 5.0 to 7.2 by axis. Of three sites it is on the one that is lowest at a charge of +2, by 0.40 and 0.45 eV in PBEsol. Its other charges were started only there, and on another site its levels may differ. Of the four sites that Se has, only three were calculated.", "The exact exchange is cut off at 7.8 Å, the radius of a sphere of the supercell's volume, but the nearest images lie only 9.6 Å apart. So electrons partly exchange with their own copies, which lowers the valence band, and can put a level in DD-RSH-CAM too high in the gap by some tenths of an eV.", "The remaining notes are on the crystal's structure and ground state.", "The gap in r²SCAN+rVV10 is typically 20 to 30% too narrow, by our tests."], "caution": "Some of these results are doubtful; see the notes after them.", "structure": {"cell": {"a": 6.302, "b": 16.984, "c": 6.173, "beta": 100.23}, "sites": [["Si", "4e", 0.1231, 0.0644, 0.1221], ["Si", "4e", 0.3649, 0.1951, 0.3578], ["Se", "4e", 0.0084, 0.0488, 0.7524], ["Se", "4e", -0.0024, 0.6809, 0.2584], ["Se", "4e", 0.4929, 0.1918, 0.7288], ["Se", "4e", 0.4856, 0.0778, 0.2434]], "relaxed_in": "r²SCAN+rVV10", "starting_structure": "a calculated one from the Materials Cloud three-dimensional crystals database, as copied in the data set Massive Atomic Diversity"}, "values": {"host_band_gap_eV": 3.86, "stable_charges": [2, 0, -1, -2], "transition_levels": [{"charges": "+2/0", "above_valence_band_eV": 0.62, "below_conduction_band_eV": 3.25}, {"charges": "0/-1", "above_valence_band_eV": 3.26, "below_conduction_band_eV": 0.61}, {"charges": "-1/-2", "above_valence_band_eV": 3.57, "below_conduction_band_eV": 0.3}]}, "ground_state": {"method": "r²SCAN+rVV10", "program": "our DFT code", "energy_above_hull_meV_per_atom": 0, "magnetic_order": "none"}, "notes_on_the_results": {"notes": ["VASP then ran DD-RSH-CAM on five of the defect's structures and on the perfect cell, with the atoms held. Those are the states that were stable in r²SCAN or might become so, and the hybrid hasn't tested any other charge. The valence-band top is the perfect cell's highest level, moved by r²SCAN's step from its k-point to the true top, and the gap of 3.9 eV is DD-RSH-CAM's by our DFT code. DD-RSH-CAM's share of exact exchange falls from 100% at short range to 20% at long range, which is the inverse of the crystal's electronic permittivity, and is half way between at 0.4 Å.", "As the Fermi level rises through the gap, the defect's charge goes from +2 to 0, then −1, then −2. (+2/0) lies 0.62 eV above the valence-band top and 3.25 eV below the conduction-band bottom. It takes more than one electron at once (negative U), and there the charge +1 lies 1.07 eV higher. (0/−1) lies 3.26 eV above the valence-band top and 0.61 eV below the conduction-band bottom. (−1/−2) lies 3.57 eV above the valence-band top and 0.30 eV below the conduction-band bottom.", "Counting from the valence-band top, the study from r²SCAN+rVV10's energies, in HSE06's gap of 3.2 eV, has (+2/0) at 0.22 eV; (0/−1) at 2.65 eV; (−1/−2) at 3.00 eV. That puts (+2/0) 3.02 eV, (0/−1) 0.60 eV and (−1/−2) 0.24 eV below HSE06's conduction-band bottom.", "At a charge of +2, its 2 nearest Si (at first 2.29 Å away) move about 0.75 Å outwards. At a charge of 0, its 2 nearest Si (at first 2.29 Å away) move about 0.3 Å inwards. At a charge of −1, with one unpaired electron and 74% of the atoms' spin on one Se and two Si, its 2 nearest Si (at first 2.29 Å away) move by 0.2 to 0.5 Å inwards. At a charge of −2, its 2 nearest Si (at first 2.29 Å away) move by up to 0.7 Å inwards.", "That near the conduction-band bottom, and at so high a charge, (−1/−2) may not lie in the gap at all, given the error of the correction for the cell's size."]}, "run_times": {"this_property": ["Our DFT code, r²SCAN DFPT permittivity and Born charges with their ground state (24 atoms, 30 k-points, further k-points of its own for the field's response): 68 s on 16 vCPUs (AMD EPYC).", "Our DFT code, RPA@r²SCAN dielectric matrix at one q-point with its ground state (24 atoms, 2 k-points, 2,713 empty bands, 100 eV screening cutoff): 3.1 min on 16 vCPUs (AMD EPYC).", "Our DFT code, DD-RSH-CAM single point (24 atoms, 16 k-points): 2.4 min on 32 vCPUs (AMD EPYC).", "Our DFT code, DD-RSH-CAM's screened stand-in single point with band energies (24 atoms, 16 k-points, bands at 2 k-points): 4.0 min on 32 vCPUs (AMD EPYC).", "Our DFT code, r²SCAN single point, 2 runs (24 atoms): 21 s (16 k-points) and 58 s (64 k-points) on 4 vCPUs (Intel Xeon 6975P-C).", "Our DFT code, r²SCAN single point with band energies, 4 runs (24 atoms): from 17 s (30 k-points, bands at 4 k-points) to 80 s (16 k-points, bands at 30 k-points) on 4 vCPUs, summing to 3.1 min.", "Our DFT code, HSE06 single point with band energies (24 atoms, 16 k-points, bands at 2 k-points): 3.0 min on 32 vCPUs (AMD EPYC).", "Our DFT code, r²SCAN DFPT Γ-point phonons, permittivity and Born charges with their ground state (24 atoms, 30 k-points, further k-points of its own for the field's response): 8 s on one H100 GPU.", "pydefect, finite-size charge corrections, 20 runs: 2 to 4 s each on 4 vCPUs, summing to 50 s.", "Its runs, timed or not, include those on the perfect crystal, and the semilocal search for the defect's structures."]}}